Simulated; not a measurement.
{"formula": "Sr3Ce2HfAs6", "space_group": "C2/m", "property": "refractive index and optical absorption", "method": {"name": "r²SCAN+rVV10 by independent particles, moved to HSE06's gap, without excitons, local fields, phonons or spin–orbit coupling", "program": "dft", "known_error": "In our tests on 54 crystals with direct gaps over 1.2 eV, it missed the refractive index measured below the gap by 3% on average, while Abbe numbers were about a quarter too high, and absorption near the edge was often only half the measured."}, "notes": ["r²SCAN+rVV10 misplaces the f levels of Ce, so the transitions from or to them are unreliable.", "The onsets share the error of HSE06's gap. In our three tests on gaps that end in an empty f level, HSE06 without spin–orbit coupling lay 0 to 1.1 eV above the measured optical gap.", "The remaining notes are on the crystal's structure and ground state.", "r²SCAN leaves the 4f electron of trivalent Ce at the Fermi level, which can make an insulator a metal. A partly filled 4f shell has several states in r²SCAN, and a calculation can end in one that is up to 0.1 eV per atom above the lowest."], "caution": "Some of these results are doubtful; see the notes after them.", "structure": {"cell": {"a": 7.278, "b": 12.61, "c": 7.464, "beta": 109.02}, "sites": [["Sr", "2a", 0, 0, 0], ["Sr", "4g", 0, 0.331, 0], ["Ce", "4h", 0, 0.1663, 0.5], ["Hf", "2d", 0, 0.5, 0.5], ["As", "4i", 0.2535, 0, 0.7174], ["As", "8j", 0.2319, 0.3402, 0.7166]], "relaxed_in": "r²SCAN+rVV10", "starting_structure": "a calculated one from the Alexandria database"}, "values": {"refractive_index_at_long_wavelengths": 3.73, "electronic_permittivity": 13.9, "refractive_index_at_589_nm": 2.97, "refractive_index_at_589_nm_by_polarisation": {"along b": 2.95, "at 4° from a": 2.97, "nearly perpendicular to the ab plane": 3.15}, "birefringence_at_long_wavelengths": 0.493, "birefringence_at_589_nm": 0.198, "abbe_number": null, "onset_of_direct_absorption_at_1_per_μm_eV": 1.24, "onset_above_band_gap_eV": 0.56, "onset_of_direct_absorption_at_10_per_μm_eV": 1.37, "direct_absorption_at_589_nm_per_μm": 46, "efficiency_of_an_ideal_solar_cell_0.5_μm_thick_by_direct_absorption_percent": 14.7}, "ground_state": {"method": "r²SCAN+rVV10", "program": "dft", "energy_above_hull_meV_per_atom": 9, "magnetic_order": "none"}, "notes_on_the_results": {"notes": ["Every transition is moved up by 0.39 eV, which makes the least direct gap 1.04 eV, as in HSE06. The band gap in HSE06 is 0.69 eV, and without phonons nothing is absorbed between the two.", "The transition across r²SCAN+rVV10's least direct gap, at Γ, is forbidden or nearly so: its Kane energy 2|p|²/m is under 0.01 eV. The first transition at that point whose mean Kane energy is 1 eV or more lies 1.49 eV higher.", "The polarisations' onsets lie close together: their spread, from where one reaches 1 per μm to where all do, is 0.03 eV.", "Up to 8 eV, the mean ε₂, smoothed by 0.1 eV, has peaks of 22 at 1.8 eV and 8.9 at 6.1 eV.", "Light of 589 nm lies above the direct gap, so the index there is the real part of a complex one, which we haven't tested and which can change fast with the wavelength. The mean index doesn't rise from 656 nm to 486, where it is 4.08 and 3.05, so it has no Abbe number.", "Sunlight (AM1.5G) offers 60.9 mA/cm² above the band gap of 0.69 eV, of which a film 500 nm thick on a mirror, with no reflection at its front, absorbs 39.7 by direct transitions. With only the radiative loss of a perfect absorber with that gap, a film's efficiency would be 14.7%. With so indirect a gap a real film also absorbs with a phonon's help, as silicon does, and could be far more efficient.", "Spin–orbit coupling, which is left out, narrows the least direct gap by 0.17 eV, and may move the onsets by as much.", "The remaining notes are on the crystal's structure and ground state.", "At its size, the gap in r²SCAN+rVV10 is typically 20 to 40% too narrow, by our tests, and can be under half the real one.", "Its Ce comes out tetravalent, with no moment, which is doubtful in a compound without N, O, F or Cl: in our tests Ce was trivalent in all 30 such compounds that had a gap and a measured structure, though most of their formulas ask for that. So the real crystal, if it exists, may have moments on Ce, and then a narrower gap or none, whatever the method's usual error."]}, "run_times": {"this_property": ["HSE06 single point with band energies (12 atoms, 60 k-points, bands at 7 k-points): 3.9 min on 16 vCPUs (AMD EPYC).", "r²SCAN+rVV10 single point with independent-particle optics (12 atoms, 108 k-points, 188 bands, k·p interpolation between the k-points): 61 s on 16 vCPUs (Intel Xeon).", "r²SCAN+rVV10 single point with independent-particle optics (12 atoms, 108 k-points, 1 k-point for the optics, 63 empty bands): 18 s on 16 vCPUs (AMD EPYC).", "Together these used 83 vCPU-minutes."]}}